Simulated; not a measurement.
{"formula": "Ni2Pd6Cu", "space_group": "Fmmm", "property": "electric field gradients and quadrupole couplings", "method": {"name": "r²SCAN", "program": "our DFT code", "known_error": "These runs use our DFT code's usual PAW data, as the ground state did."}, "notes": ["The gradients are for atoms at rest. Vzz is the tensor's principal value of largest size. A coupling is the size of eQVzz/h, for the isotope's tabulated quadrupole moment Q (Stone, IAEA, INDC(NDS)-0833, 2021). A site's number counts its element's sites in the structure's order.", "The remaining notes are on the crystal's structure and ground state.", "r²SCAN can give a metal moments that are too large, or that the real one lacks, and can choose the wrong order."], "caution": "Some of these results are doubtful; see the notes after them.", "structure": {"cell": {"a": 3.901, "b": 10.882, "c": 11.674}, "sites": [["Ni", "8i", 0, 0, 0.3335], ["Pd", "8h", 0, 0.3423, 0], ["Pd", "16m", 0, 0.1571, 0.1671], ["Cu", "4a", 0, 0, 0]], "relaxed_in": "r²SCAN", "starting_structure": "a calculated one from the Alexandria database"}, "values": {"sites": {"Ni": {"Vzz_1e21_V_per_m2": 3.16, "asymmetry": 0.24, "isotope": "61Ni", "quadrupole_coupling_size_MHz": 12.4, "highest_NQR_line_MHz": 6.24}, "Pd1": {"Vzz_1e21_V_per_m2": 1.73, "asymmetry": 0.49, "isotope": "105Pd", "quadrupole_coupling_size_MHz": 27.5, "highest_NQR_line_MHz": 7.92}, "Pd2": {"Vzz_1e21_V_per_m2": -1.28, "asymmetry": 0.96, "isotope": "105Pd", "quadrupole_coupling_size_MHz": 20.4, "highest_NQR_line_MHz": 5.42}, "Cu": {"Vzz_1e21_V_per_m2": 0.73, "asymmetry": 0.65, "Vzz_axis": "along c", "isotope": "63Cu", "quadrupole_coupling_size_MHz": 3.9, "highest_NQR_line_MHz": 2.08}}}, "ground_state": {"method": "r²SCAN", "program": "our DFT code", "energy_above_hull_meV_per_atom": 7, "magnetic_order": "ferromagnetic", "kind_of_order_is_decided_in_this_method": false}, "notes_on_the_results": {"notes": ["The gradient at Pd1 and Pd2 is what is left of large parts that cancel. In our repeats of gradients over 0.3 × 10²¹ V/m² that passed our other checks, our DFT code's and VASP's sizes differed by over a quarter at 3 of 36 sites of Pd.", "The gradient at Ni is less sure than the known error says. In our repeats of gradients over 0.3 × 10²¹ V/m² that passed our other checks, our DFT code's and VASP's sizes differed by over a quarter at 17 of 48 sites of Ni, against 4% of the sites of most other elements.", "At Ni, Pd1 and Pd2, a coarser mesh of k-points may change the gradient by up to a quarter, or by 0.04 × 10²¹ V/m² where it is small.", "The gradients are those of the magnetic state, whose order, uneven filling of the orbitals or slight distortion can give a site a gradient or an asymmetry that the structure's symmetry forbids. Where it makes a site's atoms differ, the largest is given. Vzz runs from −1.26 to +1.73 at Pd1 and from −1.28 to +1.02 at Pd2. An NQR line leaves out the hyperfine field of that order, which would split it.", "Where the asymmetry is near 1, Vzz's sign and axis say little.", "The remaining notes are on the crystal's structure and ground state.", "A distortion to a lower symmetry shifts atoms by up to 0.01 Å, which is averaged out in the structure that is given."]}, "run_times": {"this_property": ["Our DFT code, r²SCAN single point with electric field gradients (36 atoms, 300 k-points, spin-polarised): 10 min on 16 vCPUs (Intel Xeon).", "Our DFT code, r²SCAN single point with electric field gradients on a coarser k-mesh as a check (36 atoms, 108 k-points, spin-polarised): 4.1 min on 16 vCPUs (Intel Xeon).", "Together these used 3.8 vCPU-hours."]}}